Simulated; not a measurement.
{"formula": "Sr2Zn3InGa4", "space_group": "P-4m2", "property": "electric field gradients and quadrupole couplings", "method": {"name": "r²SCAN", "program": "dft", "known_error": "In our tests on 74 crystals, 83 quadrupole couplings of various elements lay typically 10% from the measured ones, and within 25% four times in five, though small ones can be far off."}, "notes": ["The gradients are for atoms at rest. Vzz is the tensor's principal value of largest size. A coupling is the size of eQVzz/h, for the isotope's tabulated quadrupole moment Q (Stone, IAEA, INDC(NDS)-0833, 2021). A site's number counts its element's sites in the structure's order.", "Spin–orbit coupling is left out, which can move the gradients at and beside In. In our tests it moved some heavy elements' by next to nothing, and Bi's in Bi₂Se₃ by over half."], "caution": "Some of these results are doubtful; see the notes after them.", "values": {"sites": {"Sr": {"Vzz_1e21_V_per_m2": 2.59, "asymmetry": 0.33, "isotope": "87Sr", "quadrupole_coupling_size_MHz": 19.1, "highest_NQR_line_MHz": 3.15}, "Zn1": {"Vzz_1e21_V_per_m2": -2.7, "asymmetry": 0.0, "isotope": "67Zn", "quadrupole_coupling_size_MHz": 7.97, "highest_NQR_line_MHz": 2.39}, "Zn2": {"Vzz_1e21_V_per_m2": -1.35, "asymmetry": 0.17, "isotope": "67Zn", "quadrupole_coupling_size_MHz": 3.97, "highest_NQR_line_MHz": 1.18}, "In": {"Vzz_1e21_V_per_m2": -6.94, "asymmetry": 0.0, "isotope": "115In", "quadrupole_coupling_size_MHz": 130, "highest_NQR_line_MHz": 21.6}, "Ga1": {"Vzz_1e21_V_per_m2": -6.66, "asymmetry": 0.0, "Vzz_axis": "along c", "isotope": "69Ga", "quadrupole_coupling_size_MHz": 27.5, "highest_NQR_line_MHz": 13.8}, "Ga2": {"Vzz_1e21_V_per_m2": -6.24, "asymmetry": 0.0, "Vzz_axis": "along c", "isotope": "69Ga", "quadrupole_coupling_size_MHz": 25.8, "highest_NQR_line_MHz": 12.9}, "Ga3": {"Vzz_1e21_V_per_m2": -2.51, "asymmetry": 0.32, "Vzz_axis": "along c (towards a neighbouring Zn)", "isotope": "69Ga", "quadrupole_coupling_size_MHz": 10.4, "highest_NQR_line_MHz": 5.29}}}, "structure": {"cell": {"a": 4.338, "c": 11.206}, "sites": [["Sr", "2g", 0, 0.5, 0.2582], ["Zn", "1a", 0, 0, 0], ["Zn", "2g", 0, 0.5, 0.6295], ["In", "1b", 0.5, 0.5, 0], ["Ga", "1c", 0.5, 0.5, 0.5], ["Ga", "1d", 0, 0, 0.5], ["Ga", "2g", 0, 0.5, 0.8537]], "relaxed_in": "r²SCAN", "starting_structure": "a calculated one from the Alexandria database"}, "ground_state": {"method": "r²SCAN", "program": "dft", "energy_above_hull_meV_per_atom": 22, "magnetic_order": "none"}, "notes_on_the_results": {"notes": ["At Ga2, a coarser mesh of k-points changes the gradient by 6%.", "By Löwdin's projections, Ga1's p orbital along the axis of Vzz holds 1.02 electrons, and the two across it 0.76 each on average; Ga2's p orbital along the axis of Vzz holds 1.01 electrons, and the two across it 0.76 each on average; Ga3's p orbital along the axis of Vzz holds 0.95 electrons, and the two across it 0.86 each on average. These counts move charge from anions to cations, so they compare only between sites with like neighbours, and to about 0.03 electron. In our tests such counts followed large changes of a gradient, but not always those of about 10%.", "At Sr, Zn1, Zn2 and In, a coarser mesh of k-points may change the gradient by up to a quarter, or by 0.04 × 10²¹ V/m² where it is small."]}, "run_times": {"this_property": ["r²SCAN single point with electric field gradients, 2 runs (10 atoms): 16 s (968 k-points) and 30 s (1,960 k-points) on 16 vCPUs (AMD EPYC).", "r²SCAN single point (10 atoms, 384 k-points): 37 s on 4 vCPUs (AMD EPYC).", "Together these used 15 vCPU-minutes."]}}